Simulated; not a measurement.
{"property": "capture of carriers at a defect's level", "host": "α-Al₂O₃", "formula": "Al2O3", "space_group": "R-3c", "defect": "Mg on a site of Al next to N on a site of O", "symbol": "Mg_Al–N_O", "level": "(+3/+2)", "method": "Every value is calculated by DFT, and not measured, in our plane-wave PAW DFT code. Each is under its method's name: the screened hybrid HSE06; DD-r²SCAN, which is r²SCAN with a share of 1/ε∞ = 0.322 of unscreened exact exchange; the middle-range hybrid HISS; or plain r²SCAN, whose gap is too narrow. The cell has 190 sites, on r²SCAN's lattice, with one mean-value k-point and smooth cutoffs centred on 510 eV (HSE06 and HISS) and 540 eV (DD-r²SCAN and r²SCAN). Each charge's start came from a search of many sites, shapes and spins in r²SCAN and HSE06, on an earlier build. HSE06 relaxed those starts. To find two states that a downhill path joins, one charge's structure is then given the other charge and relaxed. Each method relaxed both states at those spins, and followed each along the line through the minima, with closed shells kept unpolarised. Lower electronic states were searched for at both minima's structures, and not at the other points. The points take a looser SCF tolerance than the default, which moved a test's energy by under 0.2 meV. Where the carrier leaves its orbital on the defect, the difference of the two curves is extended as a straight line. Levels have Kumagai and Oba's correction (Phys. Rev. B 89, 195205), and count from that method's own band edges. The ions beyond the cell are added, as a second vibration that a point charge displaces, to the relaxation energies, Huang–Rhys factors, light, barriers and cross-sections. Cross-sections follow Alkauskas, Yan and Van de Walle (Phys. Rev. B 90, 075202), on each method's anharmonic curves. All take HSE06's electron–phonon coupling with the bands within 26 meV of the edge, uncorrected for the cell's charge, and a point charge's Sommerfeld factor at HSE06's harmonic mean mass. That analysis is by our own code. There is no spin–orbit coupling, dispersion term, vibrational entropy or narrowing of the gap by vibrations.", "lab_check": {"result": "This kind missed most of the marks that were set before it was compared with measurements. Only its levels passed. The figures are HSE06's, mostly for Si, Ge and GaN, and no gate oxide or silicon nitride was checked.", "levels": "Passed in HSE06 and DD-r²SCAN, and missed in the other two. 55 of 57 were found, and missed by 0.13 eV on average (10% of the gap), and by up to 0.67. DD-r²SCAN's missed by 0.13, HISS's by 0.18 and r²SCAN's by 0.28. Differences within a host missed by 0.14 eV, which is 90% of their mean size, though those over 0.2 eV had the right sign in 93% of pairs. The only three in oxides (Ga₂O₃ and ZnO) were all about 0.4 eV too shallow (34 to 71% of their depth). HSE06's gaps of GaN and AlN are 8% too narrow, and the other hybrids' 5 to 16% too wide. Oxides' gaps may be further off.", "relaxation_energies": "Missed. 20 were too large by 0.17 eV on average (53% of the measured mean), as an offset and not a factor, and the other hybrids' were larger still. In GaN about 0.07 eV of that comes from how the measured ones are defined. Changes within a host were good to 28%, and those over 0.1 eV had the right sign in 96% of pairs. Ten phonon energies were 37% too low, largely as they leave out the ions beyond the cell.", "light": "Missed. All 16 energies were too low, by 0.45 eV on average (17%; DD-r²SCAN's missed by 12% and HISS's by 11%) and by up to 1.3 in ZnO, though changes over 0.2 eV within a host all had the right sign. Ten widths in GaN were within 11% on average, but their order was unreliable.", "cross_sections": "Missed badly. 30 of 44 got a value. The 16 that release under three times their relaxation energy were off by a median factor of 10, and by up to 10⁵. The other 14 were off by a median factor of about 6,000, and by up to 10¹⁰ or more, nearly all too low, as were all 7 at attractive centres.", "barriers": "Missed. The cross-sections' own had a value for only 11, which missed by 0.02 eV on average, or as much as their size. Of the 16 classical barriers on the curves, 8 were under 0.1 eV, and the rest were 0.12 to 2.3 eV. So a high barrier or a small cross-section here doesn't show that the real capture is slow."}, "known_error": "A random sample, of 69 levels of 25 defects, was repeated in HSE06 in a cell about twice as large, at one k-point. In gaps over 2 eV the levels moved by 0.3% of the gap on average, the relaxation energies by 1.5% of their mean and the barriers by 5% of theirs. In narrower gaps those were 1.3%, 7% and 27%, the last mostly in a few cases. Cross-sections typically moved under twofold, but at worst by over 10⁵ (in Ge). By the later, fuller set of those repeats, about one in nine distances between the minima, and one in seven Huang–Rhys factors, moved by 10% or more. Searching 26 crossings in all coordinates changed their barriers by about 20% of their mean, and lowered 5 by over 0.1 eV. In a small cell, VASP's HSE06 repeated 172 sums of the two relaxation energies to 0.3% of their mean in the wider gaps, and to 0.5% in the narrower. In one more it ended in another electronic state, and was 55% higher. A barrier that rests on an extended curve is rough. Searching 61 defects again, with three times the random moves, found a lower state at 7 of their 183 stable charges (4%).", "definitions": "Q is the mass-weighted distance along the straight line from the higher charge's minimum (x = 0) to the lower's (x = 1). A charge's relaxation energy is its energy at the other's structure above its own minimum. Its phonon energy is from the cell's curvature along Q about that minimum, and its Huang–Rhys factor counts the phonons in its relaxation. A barrier on the curves is the least classical energy at which the two states meet, with the carrier at its band's edge. Tunnelling or a crossing off the line can make a real activation energy far lower, and a repulsive centre's field adds to it. Marcus's is (released − λ)²/4λ, for the mean relaxation energy λ, where the two are within twofold. A capture is inverted if it releases more than the final charge's relaxation energy. Light's energies are vertical ones, between the level and that band's edge. They're given where they lie in the gap and both charges keep the carrier on the defect, and don't show that it glows. A width is at half height, for a Gaussian. It takes one vibration along the line for all those in the cell, and so is narrower than they would give wherever soft and stiff ones both take part. A cross-section is for direct capture by many phonons alone, into one final structure, and is the coefficient over √(3kT/m), with the density-of-states mass. It leaves out capture through excited or hydrogen-like states, other vibrations, Auger capture and light, so a real one can be far larger. The carrier is taken to be in its band, though many oxides trap holes by themselves. A host's atom between the sites, with an empty site beside it, has sometimes just swung aside by about 1 Å, with its bonds whole. A small v is a vacancy.", "notes_with_values_in_HSE06_unless_they_name_another_method": ["Some of these results are doubtful; see the notes after them."], "band_gap_eV": {"HSE06": 8.11, "DD-r²SCAN": 10.15, "HISS": 9.45, "r²SCAN": 7.15}, "level_above_valence_band_eV": {"HSE06": 1.64, "DD-r²SCAN": 2.75, "HISS": 2.27, "r²SCAN": 0.79}, "distance_between_the_minima_u½Å": {"HSE06": 2.1, "DD-r²SCAN": 2.17, "HISS": 2.16, "r²SCAN": 2.02}, "longest_move_of_an_atom_Å": {"HSE06": 0.24, "DD-r²SCAN": 0.25, "HISS": 0.25, "r²SCAN": 0.22}, "part_of_each_relaxation_energy_from_ions_beyond_the_cell_eV": 0.39, "states": [{"charge": 3, "net_spin_μB": 1, "structure_in_HSE06": "One Mg lies between the sites, with 5 O at 1.88 to 2.16 Å and 1 N at 2.11 Å. One N lies between the sites, with 2 O at 1.34 to 1.35 Å and 1 Mg at 2.11 Å. A 6-fold site of Al is empty, 1.43 Å from the Mg and 1.01 Å from the N. A 4-fold site of O is empty, 1.84 Å from the Mg and 1.49 Å from the N. The two empty sites are 1.86 Å apart. Those two atoms are 2.11 Å apart. Of the host's other atoms, these have drawn apart: Al–O from 1.86 to 2.42 Å.", "relaxation_is_a_rough_one_from_an_extended_curve_in": "r²SCAN", "relaxation_energy_eV": {"HSE06": 1.86, "DD-r²SCAN": 2.04, "HISS": 2.04, "r²SCAN": 1.64}, "phonon_energy_meV": {"HSE06": 54, "DD-r²SCAN": 55, "HISS": 55, "r²SCAN": 54}, "Huang_Rhys_factor": {"HSE06": 31.0, "DD-r²SCAN": 34.0, "HISS": 34.0, "r²SCAN": 27.0}}, {"charge": 2, "net_spin_μB": 0, "structure_in_HSE06": "One Mg lies between the sites, with 5 O at 1.87 to 2.26 Å and 1 N at 2.03 Å. One N lies between the sites, with 2 O at 1.44 to 1.48 Å, 1 Al at 2.02 Å and 1 Mg at 2.03 Å. A 6-fold site of Al is empty, 1.33 Å from the Mg and 1.07 Å from the N. A 4-fold site of O is empty, 1.82 Å from the Mg and 1.37 Å from the N. The two empty sites are 1.86 Å apart. Those two atoms are 2.03 Å apart.", "relaxation_energy_eV": {"HSE06": 1.83, "DD-r²SCAN": 1.93, "HISS": 1.93, "r²SCAN": 1.76}, "phonon_energy_meV": {"HSE06": 56, "DD-r²SCAN": 56, "HISS": 56, "r²SCAN": 56}, "Huang_Rhys_factor": {"HSE06": 29.0, "DD-r²SCAN": 31.0, "HISS": 31.0, "r²SCAN": 28.0}}], "electron_capture": {"reaction": "Mg_Al–N_O(+3) + e⁻ → Mg_Al–N_O(+2)", "centre": "attractive", "energy_released_eV": {"HSE06": 6.47, "DD-r²SCAN": 7.4, "HISS": 7.18, "r²SCAN": 6.36}, "barrier_on_the_curves_eV": {"HSE06": "over 2.5", "DD-r²SCAN": "over 2.5", "HISS": "over 2.5", "r²SCAN": "over 2.5"}, "Marcus's_barrier_eV": {"HSE06": "over 2.5", "DD-r²SCAN": "over 2.5", "HISS": "over 2.5", "r²SCAN": "over 2.5"}, "emitted_light_eV": {"HSE06": 4.64, "DD-r²SCAN": 5.47, "HISS": 5.25, "r²SCAN": 4.6}, "its_width_at_0_K_eV": {"HSE06": 0.77, "DD-r²SCAN": 0.79, "HISS": 0.79, "r²SCAN": 0.78}, "absorbed_light_that_frees_the_carrier_eV": {"DD-r²SCAN": 9.44, "HISS": 9.21}, "doubts_on_the_cross_section": "In HSE06 the capture releases over three times its relaxation energy, where one vibration gives far too little, and other routes usually take over. An attractive centre often captures much faster through its hydrogen-like states.", "direct_multiphonon_cross_section_at_300_K_cm²": {"HSE06": "under 1e-24", "DD-r²SCAN": "under 1e-24", "HISS": "under 1e-24", "r²SCAN": "under 1e-24"}, "in_HSE06": {"coupling_eV_per_u½Å": 0.1, "coupling_taken_at": "Mg_Al–N_O(+2)", "Sommerfeld_factor_at_300_K": 30.0}}, "hole_capture": {"reaction": "Mg_Al–N_O(+2) + h⁺ → Mg_Al–N_O(+3)", "centre": "repulsive", "energy_released_eV": {"HSE06": 1.64, "DD-r²SCAN": 2.75, "HISS": 2.27, "r²SCAN": 0.79}, "barrier_on_the_curves_eV": {"HSE06": 0.01, "DD-r²SCAN": 0.07, "HISS": 0.01}, "Marcus's_barrier_eV": {"HSE06": 0.01, "DD-r²SCAN": 0.07, "HISS": 0.01, "r²SCAN": 0.12}, "emitted_light_eV": {"DD-r²SCAN": 0.71, "HISS": 0.23}, "absorbed_light_that_frees_the_carrier_eV": {"HSE06": 3.47, "DD-r²SCAN": 4.68, "HISS": 4.2, "r²SCAN": 2.55}, "doubts_on_the_cross_section": "The coupling along the line is very weak, as it is where symmetry forbids it, so other vibrations, or a band just past the edge, may carry the capture. A point charge overstates the repulsion of so heavy or weakly screened a carrier.", "direct_multiphonon_cross_section_at_300_K_cm²": {"HSE06": 5.2e-22, "DD-r²SCAN": 1.5e-22, "HISS": 5.6e-22, "r²SCAN": 1.3e-23}, "its_range_among_the_hybrids_in_decades": 0.6, "in_HSE06": {"coupling_eV_per_u½Å": 0.0034, "coupling_taken_at": "Mg_Al–N_O(+3)", "Sommerfeld_factor_at_300_K": 5.9e-06, "coefficient_at_300_K_cm³_per_s": 4.1e-15, "cross_section_cm²": {"150 K": 1.5e-23, "450 K": 2.6e-21}, "its_activation_energy_near_300_K_eV": 0.11}}, "agreement_between_methods": {"the_level_lies": {"in the gap's lower half": "HSE06, DD-r²SCAN, HISS and r²SCAN"}, "the_lower_barrier_on_the_curves_is": {"the hole's": "HSE06, DD-r²SCAN, HISS and r²SCAN"}, "the_electron's_capture_is": {"inverted": "HSE06, DD-r²SCAN, HISS and r²SCAN"}, "the_hole's_capture_is": {"not inverted": "HSE06 and r²SCAN", "inverted": "DD-r²SCAN and HISS"}, "range_of_λ_among_the_hybrids_as_percent_of_its_mean": 8}, "atoms_in_HSE06": {"orbital_that_takes_the_carrier": "By Löwdin's projections at x = 0.5 and one k-point, which can make like atoms differ, it has 60% on N1 (mostly p), 14% on O1 (mostly p) and 9% on O2 (mostly p), and 1% on the half of the atoms that is furthest from the defect.", "bonds_and_near_distances_that_change_most_Å_from_+3_to_+2": ["Al5–O1 2.422 → 2.068", "Al3–N1 2.339 → 2.024", "O1–N1 1.335 → 1.480", "Al4–O1 2.101 → 1.980", "O8–Mg1 2.162 → 2.255", "O10–Al6 2.018 → 1.927"], "columns": "atom | place at x = 0, in Å from the defect's middle | move to x = 1, in Å | moments at x = 0 and 1, in μB | Bader charges likewise", "nearest_atoms": ["Mg1 | 0.33 -0.62 0.97 | 0.03 0.00 -0.10 | 0.02 0.00 | 1.73 1.73", "N1 | -0.23 0.20 -0.90 | 0.10 0.17 0.07 | 0.56 0.00 | 0.12 -0.38", "O1 | 0.70 0.74 -1.68 | 0.20 0.03 -0.13 | 0.17 0.00 | -0.96 -1.14", "O2 | -1.12 -0.41 -1.70 | 0.03 0.12 0.03 | 0.12 0.00 | -1.00 -1.12", "O3 | 2.12 -0.64 0.38 | 0.06 -0.02 0.01 | 0.01 0.00 | -1.71 -1.72", "O4 | -0.72 -2.08 0.42 | 0.00 -0.01 0.01 | 0.01 0.00 | -1.71 -1.71", "O5 | 1.06 -1.80 -1.95 | 0.01 -0.02 0.03 | 0.01 0.00 | -1.69 -1.70", "O6 | 1.08 0.78 2.37 | 0.01 -0.01 -0.01 | 0.00 0.00 | -1.73 -1.73", "O7 | 1.02 -1.94 2.47 | 0.01 -0.01 -0.01 | 0.00 0.00 | -1.73 -1.73", "Al1 | -2.33 0.81 1.36 | 0.02 0.01 -0.01 | 0.00 0.00 | 2.56 2.56", "Al2 | 0.34 2.36 1.83 | 0.01 -0.01 -0.04 | 0.00 0.00 | 2.57 2.57", "O8 | -1.28 -0.42 2.40 | 0.00 0.00 0.00 | 0.00 0.00 | -1.73 -1.73", "Al3 | 0.30 2.48 -0.99 | -0.04 -0.13 -0.04 | 0.02 0.00 | 2.58 2.58", "O9 | 1.65 2.17 0.35 | 0.02 -0.01 0.01 | 0.00 0.00 | -1.72 -1.72", "Al4 | 0.38 -0.63 -3.23 | -0.02 0.03 0.10 | 0.01 0.00 | 2.58 2.59", "O10 | -1.35 2.34 -1.76 | -0.03 0.06 -0.07 | 0.01 0.00 | -1.71 -1.72", "Al5 | 2.88 0.85 -2.73 | -0.10 -0.02 0.07 | 0.01 0.00 | 2.58 2.59", "Al6 | -2.07 3.64 -3.12 | -0.01 -0.01 -0.01 | 0.00 0.00 | 2.59 2.59"]}, "curves_in_HSE06": {"columns": "x | Q in u½Å | the cell's energy in eV above its own minimum, of Mg_Al–N_O(+3) | of Mg_Al–N_O(+2). Brackets mark a point that the curve leaves out, as one charge's electrons are changing their state there or before it, and a dash one that wasn't obtained.", "points": ["-1.29 | -2.71 | 2.595 | 6.872", "-0.94 | -1.99 | 1.399 | 5.064", "-0.62 | -1.31 | 0.603 | 3.587", "-0.30 | -0.64 | 0.144 | 2.372", "0.00 | 0.00 | 0.000 | 1.430", "0.25 | 0.53 | 0.095 | 0.825", "0.50 | 1.05 | 0.376 | 0.378", "0.75 | 1.58 | 0.836 | 0.098", "1.00 | 2.10 | 1.461 | 0.000", "1.30 | 2.74 | (2.323) | 0.158", "1.58 | 3.33 | – | 0.626", "1.85 | 3.89 | – | 1.434", "2.11 | 4.43 | – | 2.643"]}, "host_crystal": {"primitive_cell_Å": ["-4.7596 0.0000 0.0000", "2.3798 -4.1219 0.0000", "-2.3798 1.3740 4.3321"], "supercell_matrix": [[-2, -3, -1], [0, 2, -1], [3, 0, -1]], "nearest_image_Å": 12.7, "means_over_directions_in_r²SCAN": {"optical_permittivity": 3.1, "static_permittivity": 10.1, "mean_longitudinal_optical_phonon_meV": 108}, "masses_of_one_band_and_valley_in_HSE06": {"electron": {"density_of_states": 0.38, "harmonic_mean": 0.38}, "hole": {"density_of_states": 2.1, "harmonic_mean": 0.9}}}, "notes_on_the_results": {"notes_with_values_in_HSE06_unless_they_name_another_method": ["In Mg_Al–N_O(+3), Mg has left its site.", "In Mg_Al–N_O(+3), N has left its site.", "This Mg_Al–N_O(+2) lies 0.62 eV above the lowest that was found at that charge, and so is metastable. The level between the two charges' lowest states is at 1.03 eV from the valence band's edge.", "In Mg_Al–N_O(+2), Mg has left its site.", "In Mg_Al–N_O(+2), N has left its site."]}, "run_times": ["HSE06 relaxation and search for lower electronic states in our DFT code, 4 runs (190 atoms): 23 to 28 s each on one H100.", "HSE06 in our DFT code: both charges' relaxations, the points of both curves, and the searches for lower electronic states (190 atoms): 136 s on one H100.", "HSE06 relaxation of the perfect supercell, and band edges in the primitive cell, in our DFT code (190 atoms): 22 s on one H200.", "HSE06 electron–phonon couplings with the band edges in our DFT code (190 atoms): 122 s on one H100.", "DD-r²SCAN in our DFT code: both charges' relaxations, the points of both curves, and the searches for lower electronic states (190 atoms): 172 s on one H100.", "DD-r²SCAN relaxation of the perfect supercell, and band edges in the primitive cell, in our DFT code (190 atoms): 14 s on one H200.", "HISS in our DFT code: both charges' relaxations, the points of both curves, and the searches for lower electronic states (190 atoms): 216 s on one H100.", "HISS relaxation of the perfect supercell, and band edges in the primitive cell, in our DFT code (190 atoms): 28 s on one H200.", "r²SCAN in our DFT code: both charges' relaxations, the points of both curves, and the searches for lower electronic states (190 atoms): 713 s on 32 vCPUs (AMD EPYC 9755).", "r²SCAN relaxation of the perfect supercell, and band edges in the primitive cell, in our DFT code (190 atoms): 12 s on 32 vCPUs (AMD EPYC)."]}